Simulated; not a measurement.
{"formula": "HgZn2Te3", "space_group": "Cc", "property": "point defect", "of": {"defect": "Zn vacancy", "site": ["Zn", "4a", 0.0021, 0.2538, 0.5027]}, "method": {"name": "HSE06 supercell at one k-point, with the atoms held where r²SCAN+rVV10 left them after a search in PBEsol, and corrected for its size", "program": "VASP 6.6.1, with our DFT code for the band gap and the permittivities, and pydefect 0.10.1 for the correction"}, "notes": ["Charges from +2 to −2 were calculated, in a supercell of 48 atoms whose images lie 11.6 Å apart. There, at one mean-value k-point, away from Γ, VASP relaxed 22 defect structures with PBEsol, and then, with r²SCAN+rVV10, the best at each charge that the defect held. A relaxation stops, often at its first step in the second functional, once it is predicted to gain under 4 meV more in the first or 8 meV in the second, and that gain is counted. One that runs out of steps may have up to 50 meV left. The size correction (after Kumagai and Oba) uses a static permittivity of 13.3 to 13.6 by axis. Of two sites it is on the one that is lowest at a charge of −2, by 0.02 eV in PBEsol. Its other charges were started only there, and on another site its levels may differ.", "Only the nearest neighbours are listed, so longer bonds may be left out.", "A shallow level's depth isn't the hybrid's own, since the model takes its mass and permittivity from the study in r²SCAN.", "The remaining notes are on the crystal's structure and ground state.", "Without spin–orbit coupling, a narrow gap in r²SCAN+rVV10 of a compound of Sb, Te, Hg or Tl can be too wide as well as too narrow.", "With spin–orbit coupling a gap in r²SCAN+rVV10 is usually too narrow, so it needn't be nearer the real one than the gap without."], "caution": "Some of these results are doubtful; see the notes after them.", "structure": {"cell": {"a": 7.609, "b": 13.22, "c": 7.603, "beta": 109.23}, "sites": [["Hg", "4a", 0, 0.0868, 0], ["Zn", "4a", 0.0021, 0.2538, 0.5027], ["Zn", "4a", 0.0018, 0.417, 0.0013], ["Te", "4a", 0.1088, 0.418, 0.3689], ["Te", "4a", 0.1344, 0.2604, 0.871], ["Te", "4a", 0.1372, 0.0925, 0.3911]], "relaxed_in": "r²SCAN+rVV10", "starting_structure": "a calculated one from the Alexandria database"}, "values": {"host_band_gap_eV": 1.44, "stable_charges": [2, -1, -2], "further_charges_may_be_stable": true, "transition_levels": [{"charges": "+2/-1", "above_valence_band_eV": 0.07, "below_conduction_band_eV": 1.37}, {"charges": "-1/-2", "above_valence_band_eV": 0.11, "below_conduction_band_eV": 1.33, "kind": "shallow acceptor"}]}, "ground_state": {"method": "r²SCAN+rVV10", "program": "our DFT code", "energy_above_hull_meV_per_atom": 4, "magnetic_order": "none"}, "notes_on_the_results": {"notes": ["VASP then ran HSE06 on three of the defect's structures and on the perfect cell, with the atoms held. Those are the states that were stable in r²SCAN or might become so, and the hybrid hasn't tested any other charge. The valence-band top is the perfect cell's highest level, moved by r²SCAN's step from its k-point to the true top, and the gap of 1.4 eV is HSE06's by our DFT code. These values leave out spin–orbit coupling, which narrows the ground state's gap by 0.26 eV.", "As the Fermi level rises through the gap, the defect's charge goes from +2 to −1, then −2. (+2/−1) lies 0.07 eV above the valence-band top and 1.37 eV below the conduction-band bottom. It takes more than one electron at once (negative U), and there the charge +1 lies at most 0.14 eV higher (as −1 with free holes) and 0 lies 0.04 eV higher by a hydrogen-like estimate. (−1/−2) is shallow: no deeper state of its hole was found, and a hydrogen-like model with a calculated band mass of 0.38 free-electron masses binds it by roughly 0.11 eV.", "Counting from the valence-band top, the study from r²SCAN+rVV10's energies, in the same gap, has (0/−1) shallow, about 0.029 eV from the valence-band top by a hydrogen-like model; (−1/−2) shallow, about 0.11 eV from the valence-band top by a hydrogen-like model.", "At a charge of −2, its 4 nearest Te (at first 2.64 Å away) move about 0.2 Å inwards. At a charge of +2, one Te atom nearby moves 1.7 Å towards the site, and then has 3 Te at 2.89 to 3.51 Å and 1 Hg at 2.94 Å.", "In HSE06 some of the charge is in a band at a charge of −1, so that state is left out.", "At a charge of 0 or above, the vacancy's holes can bond the anions around it in many ways. So further starting structures brought those anions together, or moved one towards the empty site. The most promising new structures, if any, were also relaxed in r²SCAN+rVV10, and count where it finds them clearly lower. A still lower one isn't ruled out. That near the valence-band top, and at so high a charge, (+2/−1) may not lie in the gap at all, given the error of the correction for the cell's size.", "These further numbers aren't settled. A state at a charge of −1 isn't counted, since some of the charge is in a band. If it is counted, then by HSE06's own states, at +2, −1 and −2, (−1/−2) lies 0.41 eV above the valence-band top. The energy of so spread a hole depends on the cell. At its one k-point, the perfect crystal's highest filled level lies 0.09 eV below the valence-band top, and the hole gains up to 0.09 eV by exchange with itself.", "A charge of 0 came out stable in r²SCAN, and here its energy is only an estimate, so the level that skips it may be false."], "on_the_method": {"known_error": "This sort of defect wasn't checked systematically, but donors' levels deeper than 0.1 eV were 0.3 eV from measured ones on average, and anion vacancies' 0.5 eV."}}, "run_times": {"this_property": ["Our DFT code, r²SCAN single point, 2 runs (12 atoms): 9 s (3×3×3 k-mesh) and 48 s (5×5×5 k-mesh) on 4 vCPUs.", "Our DFT code, r²SCAN single point with band energies (12 atoms, 4×4×4 k-mesh, bands at 94 k-points): 43 s on 4 vCPUs (Intel Xeon 6975P-C).", "Our DFT code, r²SCAN single point with band energies (12 atoms, 4×4×4 k-mesh, bands at 5 k-points): 3 s on one H100 GPU.", "Our DFT code, HSE06 single point (12 atoms, 36 k-points): 3.5 min on 16 vCPUs (Intel Xeon).", "Our DFT code, r²SCAN single point with band energies (12 atoms, 4×4×4 k-mesh, bands at 4 k-points): 14 s on 4 vCPUs (AMD EPYC 9R45).", "Our DFT code, r²SCAN DFPT Γ-point phonons, permittivity and Born charges with their ground state (12 atoms, 4×4×4 k-mesh, further k-points of its own for the field's response): 18 min on 4 vCPUs (Intel Xeon 6975P-C).", "pydefect, finite-size charge corrections, 15 runs: 2 s each on 4 vCPUs, summing to 30 s.", "Its runs, timed or not, include those on the perfect crystal, and the semilocal search for the defect's structures."]}}